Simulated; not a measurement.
{"material": "amorphous Sn₆₄Mg₂₉Ga₇ oxide", "nominal_atomic_percent": {"Ga": 2.62, "Mg": 10.84, "O": 62.62, "Sn": 23.93}, "how_its_cells_were_made": "The learned potential PET-MAD-S 1.6 cooled 6 melts of about 99 atoms (starting temperature 3100 to 3800 K) at 69 to 220 K/ps, with its pressure corrected to DFT's, to 45% of their starting temperature, and then to 300 K in a few ps. VASP, in r²SCAN+rVV10 without spin, then relaxed each glass's atoms and volume at 0 K. Springs kept the hot anions from pairing. So fast a quench leaves more disorder than a real glass has, and the composition may really crystallise or unmix.", "cell": "Number 3 of 6. One cell's values scatter about the glass's.", "atoms_in_the_cell": {"Ga": 4, "Mg": 10, "O": 62, "Sn": 23}, "structure": {"method": "A learned potential's quench, last relaxed in r²SCAN+rVV10 by our DFT code.", "cubic_cell_side_angstrom": 10.659, "positions_angstrom": {"Ga": [[9.61, 7.75, 5.51], [3.44, 9.17, 7.54], [5.35, 3.61, 8.21], [3.15, 6.11, 1.33]], "Mg": [[2.04, 0.71, 3.32], [9.19, 8.88, 0.12], [2.79, 1.34, 8.14], [2.89, 9.98, 10.6], [4.74, 0.55, 5.31], [1.87, 4.45, 8.3], [8.35, 3.24, 2.05], [10.15, 2.12, 7.26], [9.34, 6.32, 2.47], [0.74, 10.18, 5.67]], "O": [[9.85, 7.92, 9.15], [3.81, 4.34, 1.22], [8.98, 2.82, 5.88], [1.68, 8.69, 9.74], [0.72, 3.97, 4.83], [5.06, 6.56, 0.76], [2.31, 5.78, 10.36], [1.74, 5.33, 2.72], [2.08, 1.2, 10.07], [2.95, 7.02, 4.97], [7.36, 0.22, 8.55], [8.07, 1.87, 3.47], [5.37, 7.87, 3.42], [7.2, 4.34, 4.61], [6.92, 9.98, 2.58], [1.9, 10.32, 7.47], [4.67, 5.15, 3.91], [9.12, 2.82, 8.79], [4.09, 10.37, 8.9], [9.7, 9.59, 1.97], [0.16, 5.25, 8.95], [4.75, 9.55, 0.82], [5.76, 8.42, 8.21], [2.64, 4.79, 6.41], [8.16, 8.19, 6.81], [3.73, 1.81, 6.41], [2.76, 7.78, 2.16], [9.85, 0.2, 7.23], [6.39, 3.77, 1.91], [1.16, 1.24, 5.05], [1.63, 10.32, 1.47], [10.12, 10.51, 9.94], [7.25, 8.77, 0.06], [4.04, 10.54, 3.41], [1.29, 2.72, 7.55], [5.8, 6.81, 5.89], [8.2, 5.31, 7.22], [10.5, 7.32, 1.05], [6.24, 0.89, 0.14], [4.11, 9.41, 5.83], [7.42, 6.21, 9.55], [9.2, 9.75, 4.87], [5.48, 1.96, 3.88], [1.09, 3.12, 0.81], [0.05, 7.33, 3.74], [0.17, 1.54, 2.63], [8.92, 1.73, 0.78], [2.72, 2.8, 3.58], [5.21, 5.43, 7.97], [6.77, 0.4, 5.57], [0.29, 8.5, 6.54], [9.6, 4.44, 3.09], [6.51, 3.54, 9.71], [3.61, 3.25, 8.94], [7.32, 6.54, 2.1], [6.29, 2.67, 7.04], [3.01, 7.41, 7.78], [8.6, 4.61, 0.48], [10.47, 6.03, 5.96], [4.04, 1.84, 1.51], [8.36, 6.62, 4.5], [1.67, 9.47, 4.02]], "Sn": [[6.86, 6.83, 7.68], [0.28, 1.08, 0.62], [8.89, 4.8, 9.1], [5.41, 0.52, 2.05], [0.8, 3.5, 2.82], [6.59, 5.17, 0.49], [2.99, 2.88, 0.14], [9.09, 4.73, 5.3], [4.58, 3.47, 2.89], [8.07, 10.15, 6.71], [3.99, 6.25, 6.57], [2.18, 2.78, 5.69], [0.77, 6.91, 9.94], [8.73, 0.08, 3.21], [6.4, 6.16, 4.07], [5.91, 9.83, 9.59], [6.1, 8.15, 1.57], [3.58, 8.66, 4.01], [7.07, 2.41, 5.23], [0.3, 9.45, 8.36], [0.86, 8.62, 2.34], [1.34, 5.95, 4.63], [7.74, 1.82, 9.82]]}}, "density": {"method": "The volume that VASP's r²SCAN+rVV10 gave after the learned potential's quench.", "known_error": "It was 4% from the measured density (root mean square) in 45 oxide glasses and dense films.", "g_per_cm3": 5.82}, "thermal_conductivity": {"method": "Calculated by the harmonic theory of Allen and Feldman, in r²SCAN+rVV10 without spin, by our plane-wave PAW DFT code. That relaxed the cell's atoms again at its volume, to 0.003 eV/Å, and found its force constants by perturbation theory, at 500 eV and Γ. They were interpolated to 4×4×4 wavevectors, with the long-ranged forces of the Born charges. A mode's diffusivity sums its couplings to the others by the heat flux, and we gave that sum's delta function a Gaussian's standard deviation of 1.2 meV, which is four spacings of the lower half of the modes. The modes have Bose–Einstein statistics, and the structure is frozen at every temperature. Anharmonicity, the long free paths of sound waves, any electrons' heat and a film's interfaces are left out.", "known_error": "It usually reads low, and it failed its check on films. For about 55 bulk oxide glasses at room temperature, it gave a median 0.8 of the measured value, and 0.65 to 1.1 for eight in ten. About a quarter of those were measured as diffusivities, which we multiplied by our own heat capacities. For 19 oxide and nitride films the median was 0.8 too, but that range was 0.5 to 1.6, and it predicted the changes between one laboratory's films no better than assuming none. In–Zn and In–Ga–Zn oxides read 0.45 to 0.75, and no oxide of Hf or Zr could be checked. Other temperatures are nearly unchecked, and the cold values can be much lower still, as Si₃N₄'s was at 100 K.", "at_300_k_w_per_m_k": 0.843, "along_x_y_and_z_at_300_k_w_per_m_k": [0.798, 0.874, 0.856], "by_temperature_w_per_m_k": {"100 K": 0.43, "150 K": 0.59, "200 K": 0.705, "250 K": 0.786, "300 K": 0.843, "400 K": 0.914, "500 K": 0.953, "600 K": 0.976}}, "dielectric_response": {"method": "Perturbation theory in r²SCAN+rVV10 by our DFT code, on a shifted 2×2×2 mesh, with the ions' part from the harmonic modes at Γ. One soft mode can dominate that part in a cell.", "known_error": "These weren't themselves checked against measurements. In 356 oxide cells both constants were a median 2% above those of a method in VASP, whose static constant erred by about 25% against measured oxides. That one was 1.6 to 1.8 times too high for five of nine films with much La or Zr, and only 0.4 to 0.6 of the four highest measured constants, those of Nb₂O₅, SrTa₂O₆, LaLuO₃ and a bismuth borate.", "electronic_dielectric_constant": 3.92, "static_dielectric_constant": 14.3, "mean_born_charges_e": {"Ga": 3.14, "Mg": 2.12, "O": -2.02, "Sn": 3.97}}, "notes_on_the_results": {"remarks": ["1 of the 6 melts showed Bragg peaks at first, and ended amorphous only when cooled again, faster."]}, "run_times": ["r²SCAN+rVV10 relaxation, perturbation theory with a field and Allen–Feldman sums in our DFT code (99 atoms): 500 s on 16 vCPUs (AMD EPYC)."]}